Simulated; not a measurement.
{"formula": "AgInTeSe", "space_group": "I2_12_12_1", "property": "vacancy", "of": {"defect": "Te vacancy", "charge": 0}, "method": {"name": "r²SCAN+rVV10 supercell, relaxed in a fixed cell", "program": "dft", "known_error": "In 25 pure metals the vacancy's energy was 0.3 eV from the measured one on average and up to 1.1 eV off, and five vacancies other than O's in compounds with a gap were 0.2 to 1.1 eV too low; no alloy or metallic compound was checked, and of magnetic compounds only two oxides, whose O vacancies were 0.3 and 0.9 eV too high."}, "notes": ["It is in a supercell of 64 atoms that repeats every 12.7 Å.", "In the compound the chemical potential of Te is at most its element's, and wherever it is lower, the vacancy costs less by as much.", "Only the neutral defect was calculated, though in a crystal with a gap a charged one may cost less.", "The values leave out spin–orbit coupling.", "The remaining notes are on the crystal's structure and ground state.", "r²SCAN+rVV10 puts Cu's and Ag's filled d levels too high, so such a compound's gap is typically 0.6 to 1.1 eV too narrow, and can close.", "With spin–orbit coupling a gap in r²SCAN+rVV10 is usually too narrow, so it needn't be nearer the real one than the gap without."], "structure": {"cell": {"a": 6.239, "b": 6.37, "c": 12.242}, "sites": [["Ag", "4c", 0, 0.25, 0.1101], ["In", "4c", 0, 0.25, 0.6203], ["Te", "4a", 0.7618, 0, 0.25], ["Se", "4b", 0.25, 0.9871, 0]], "relaxed_in": "r²SCAN+rVV10", "starting_structure": "a calculated one from the Materials Project"}, "values": {"formation_energy_with_its_atom_put_in_its_element_eV": 1.93, "the_same_with_no_atom_moved_eV": 3.1, "element_as": "trigonal Te (space group P3_121)", "change_of_net_moment_muB": 0.0}, "ground_state": {"method": "r²SCAN+rVV10", "program": "dft", "energy_above_hull_meV_per_atom": 11, "magnetic_order": "none"}, "notes_on_the_results": {"notes": ["Relaxing moves the nearest atoms: 2 Ag by 1.14 Å inwards; 2 In by 0.59 Å inwards. The distances that shorten by 0.4 Å or more, to under 3.6 Å, are 1 Ag–Ag from 4.68 to 2.80 Å, 2 Ag–In from 4.46 to 2.99 Å and 2 Ag–In from 4.54 to 3.15 Å.", "The crystal's gap in r²SCAN+rVV10 is 0.46 eV, and the vacancy leaves no level deep in it, and no free electrons or holes. Its filled levels lie in the valence band or near it, so any electrons that it frees lie that low, which doesn't rule out a deep donor.", "A learned potential (PET-OMat) gave DFT its first guess. It also pushed the atoms around this vacancy to look for other minima, and the lowest that it reached in that way led DFT to the form that counts. Such a search can miss a still lower one. Also relaxed: the same site from its first guess, 0.12 eV higher (its largest move is In's 0.75 Å and its shortest new contact is In–In at 3.03 Å)."]}, "run_times": {"this_property": ["The learned potential PET-OMat, relaxations of a supercell with a vacancy (63 atoms, 1 defect position): 61 s on 16 vCPUs (AMD EPYC).", "r²SCAN+rVV10 relaxation in a fixed cell (63 atoms, 9 k-points, 5 steps): 7 s on one H100 GPU.", "r²SCAN+rVV10 relaxation in a fixed cell, 3 runs (9 k-points): from 2.1 min (64 atoms, 5 steps) to 3.4 min (63 atoms, 8 steps) on 16 vCPUs (Intel Xeon), summing to 8.0 min.", "r²SCAN+rVV10 single point, 4 runs (63 atoms, 9 k-points): from 71 s to 1.8 min (spin-polarised) on 16 vCPUs, summing to 5.8 min.", "r²SCAN+rVV10 single point, 4 runs (63 atoms): from 6 s (3×3×3 k-mesh) to 8 s (9 k-points, spin-polarised) on one H100 GPU, summing to 26 s.", "r²SCAN+rVV10 single point (63 atoms, 3×3×3 k-mesh): 8.7 min on 4 vCPUs (Intel Xeon Platinum 8488C).", "r²SCAN+rVV10 single point, 2 runs (8 atoms): 18 s (72 k-points) and 32 s (216 k-points) on 4 vCPUs (Intel Xeon 6975P-C).", "Together these used 4.6 vCPU-hours and 32 s of an H100.", "Its runs, timed or not, include those on the perfect crystal, but not any shared ones behind its element's energy."]}}